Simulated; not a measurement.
{"material": "Ba₀.₅Sr₀.₅HfO₃/PbSnO₃ on PbHf₀.₇₅Sn₀.₂₅O₃(001)", "family": "junctions of perovskite oxides", "design": {"substrate": "PbHf0.75Sn0.25O3", "face": "001", "first": "Ba0.5Sr0.5HfO3", "second": "PbSnO3"}, "junction": "Ba₀.₅Sr₀.₅HfO₃/PbSnO₃ on PbHf₀.₇₅Sn₀.₂₅O₃(001)", "structure": "perovskite", "substrate": "PbHf₀.₇₅Sn₀.₂₅O₃", "face": "(001)", "method": {"program": "dft", "version": "0.2.0 for most permittivities and relaxations of superlattices", "settings": "PAW at 520 eV. Each layer is relaxed in r²SCAN as a strained bulk crystal. Its band edges are those of a dielectric-dependent hybrid, which is PBE0 with its share of exact exchange set once to the inverse of the layer's electronic permittivity in r²SCAN. r²SCAN adds the shifts from a finer k-mesh and from spin–orbit coupling. The potentials at the atoms of an r²SCAN superlattice line up the two layers, whose middles are held while the interfaces relax, and the barriers are the mean of its two interfaces'."}, "check_against_measurements": {"summary": "The barrier for holes was compared with five measured junctions (Schafranek et al., 2011; Treske et al., 2015; Baniecki et al., 2017; Kim et al., 2019; Hoffmann et al., 2026), which are too few for a verdict. Two of the five are photoemission values that their authors think 0.3 and 0.4 eV too small, and two more junctions were left out since laboratories disagree. Its mean error was 0.58 eV in a value, more than the measured values' mean size of 0.34 eV, and 0.43 eV in a change between two junctions, which beats predicting no change (0.73 eV) only through one of the five. Two barriers calculated as 1.1 eV were measured as 0.16 and 0.30 eV, and one calculated as −0.54 eV as 0.15 eV. HSE06, which hadn't been chosen beforehand, did better on the same five, with 0.37 eV in a value and 0.16 eV in a change. The barrier for electrons did worse than predicting no change, with a mean error of 1.2 eV on six junctions, whose values were derived from valence offsets and gaps, or from tunnelling fits that their authors call underestimates (Kim et al., 2017 and 2019; Cho et al., 2021). Alloys and the gaps are unchecked.", "properties": {"barrier for holes": {"bar": "missed, with too few cases, an error in a change of 0.43 eV, against a bar of 0.35 and 0.73 for predicting no change, and an error in a value of 0.58 eV, against a bar of 0.17", "least_change_taken_as_resolved": "0.75 eV"}}, "failed": {"barrier for electrons": "an error in a change of 0.83 eV, against a bar of 0.13 and 0.27 for predicting no change"}}, "warnings": "An alloy is one small ordered cell, the interfaces are undoped, and the atoms don't vibrate. Whether a layer could be grown, or would relax its strain, separate or take another structure, is untested. Each bulk layer keeps a centre of inversion, so a ferroelectric is calculated unpolarised. The superlattice's free planes can polarise. In five junctions with a titanate, barring their moves in the plane changed the r²SCAN line-up by up to 0.05 eV. Relaxed in the DFT code's r²SCAN, eleven alloys' lattice constants lay from 0.1% below to 0.8% above the interpolated ones, so an alloy's strains can be out by that much. Two B cations in equal amounts are in rock-salt order, whose gap may be far from a random alloy's. The layers share an AO plane at one interface and a BO₂ plane at the other, and the barriers are the mean of the two. Those planes leave no charge even where the cations' valences differ, so any electron gas is left out.", "definitions": "The barrier for electrons is the second layer's conduction edge less the first's, and that for holes is the first's valence edge less the second's. Of the four methods, the last is the result, and the only one that the check against measurements speaks of. The substrate only sets the lattice in the plane. Strain is positive under tension, against a lattice that in an alloy is interpolated linearly between calculated ones.", "barriers_from_the_first_layer_into_the_second_eV": {"r²SCAN": {"electrons": -1.79, "holes": -0.395}, "HSE06": {"electrons": -1.951, "holes": -0.547}, "dielectric-dependent hybrid": {"electrons": -2.14, "holes": -0.85}, "that hybrid with spin–orbit coupling": {"electrons": -2.116, "holes": -0.807}}, "calculated_alignment": "straddling (type I)", "layers": [{"material": "Ba₀.₅Sr₀.₅HfO₃", "is_an_ordered_model_of_an_alloy": true, "strains_along_the_cell_vectors_in_the_plane_percent": [-0.75, -0.75], "principal_strains_in_the_plane_percent": [-0.75, -0.75], "strain_along_the_growth_percent": 0.58, "mean_bonds_A": {"Hf–O": 2.078}, "mean_B_O_B_angles_degrees": {"in the plane": 165.6, "across the plane": 165.2}, "electronic_permittivity_r2scan": 4.22, "share_of_exact_exchange": 0.237, "orbitals_of_the_edges_r2scan": {"valence": {"O 2p": 0.997}, "conduction": {"O 2p": 0.017, "Hf 5d": 0.982}}, "gap_eV": {"r²SCAN": 4.407, "HSE06": 5.412, "dielectric-dependent hybrid": 6.046, "that hybrid with spin–orbit coupling": 5.969}, "structure_before_relaxing_A": {"symbols": ["O", "O", "O", "O", "O", "O", "O", "O", "O", "O", "O", "O", "Hf", "Hf", "Hf", "Hf", "Ba", "Sr", "Ba", "Sr"], "cell": [[5.8, 0.0, 0.0], [0.0, 5.8, 0.0], [0.0, 0.0, 8.301559]], "positions": [[1.305, 1.595, -0.207556], [4.205, 1.305, 0.207556], [1.595, 4.495, -0.207556], [4.495, 4.205, 0.207556], [0.289977, 0.0, 2.07539], [2.610023, 2.9, 2.07539], [1.305, 1.595, 4.358335], [4.205, 1.305, 3.943224], [1.595, 4.495, 4.358335], [4.495, 4.205, 3.943224], [-0.289977, 0.0, 6.226169], [3.189977, 2.9, 6.226169], [0.0, 0.0, 0.0], [2.9, 2.9, 0.0], [0.0, 0.0, 4.150779], [2.9, 2.9, 4.150779], [2.9, 0.0, 2.07539], [0.0, 2.9, 2.07539], [2.9, 0.0, 6.226169], [0.0, 2.9, 6.226169]]}, "structure_after_relaxing_A": {"symbols": ["O", "O", "O", "O", "O", "O", "O", "O", "O", "O", "O", "O", "Hf", "Hf", "Hf", "Hf", "Ba", "Sr", "Ba", "Sr"], "cell": [[5.8, 0.0, 0.0], [0.0, 5.8, 0.0], [0.0, 0.0, 8.312222]], "positions": [[1.295316, 1.604701, 8.045896], [4.227652, 1.327649, 0.001804], [1.572348, 4.472351, 8.310419], [4.504684, 4.195299, 0.266326], [0.149779, 0.224202, 2.078056], [2.6736, 2.752537, 2.078056], [1.295316, 1.604701, 4.422437], [4.227652, 1.327649, 4.154308], [1.572348, 4.472351, 4.157915], [4.504684, 4.195299, 3.889785], [5.650221, -0.224202, 6.234167], [3.1264, 3.047463, 6.234167], [0.0, -0.0, 0.0], [2.9, 2.9, 0.0], [0.0, -0.0, 4.156111], [2.9, 2.9, 4.156111], [2.935101, -0.035645, 2.078056], [0.042138, 2.856809, 2.078056], [2.864899, 0.035645, 6.234167], [-0.042138, 2.943191, 6.234167]]}}, {"material": "PbSnO₃", "is_an_ordered_model_of_an_alloy": false, "strains_along_the_cell_vectors_in_the_plane_percent": [0.71, 0.71], "principal_strains_in_the_plane_percent": [0.71, 0.71], "strain_along_the_growth_percent": -1.05, "mean_bonds_A": {"Sn–O": 2.069}, "mean_B_O_B_angles_degrees": {"in the plane": 161.5, "across the plane": 158.1}, "electronic_permittivity_r2scan": 5.57, "share_of_exact_exchange": 0.179, "orbitals_of_the_edges_r2scan": {"valence": {"O 2p": 0.761, "Sn 5p": 0.006, "Pb 6s": 0.224}, "conduction": {"O 2s": 0.124, "O 2p": 0.274, "Sn 5s": 0.557, "Pb 6s": 0.044}}, "gap_eV": {"r²SCAN": 2.221, "HSE06": 2.914, "dielectric-dependent hybrid": 3.056, "that hybrid with spin–orbit coupling": 3.046}, "structure_before_relaxing_A": {"symbols": ["O", "O", "O", "O", "O", "O", "O", "O", "O", "O", "O", "O", "Sn", "Sn", "Sn", "Sn", "Pb", "Pb", "Pb", "Pb"], "cell": [[5.8, 0.0, 0.0], [0.0, 5.8, 0.0], [0.0, 0.0, 8.109409]], "positions": [[1.305, 1.595, -0.202747], [4.205, 1.305, 0.202747], [1.595, 4.495, -0.202747], [4.495, 4.205, 0.202747], [0.289984, 0.0, 2.027352], [2.610016, 2.9, 2.027352], [1.305, 1.595, 4.257451], [4.205, 1.305, 3.851958], [1.595, 4.495, 4.257451], [4.495, 4.205, 3.851958], [-0.289984, 0.0, 6.082057], [3.189984, 2.9, 6.082057], [0.0, 0.0, 0.0], [2.9, 2.9, 0.0], [0.0, 0.0, 4.054705], [2.9, 2.9, 4.054705], [2.9, 0.0, 2.027352], [0.0, 2.9, 2.027352], [2.9, 0.0, 6.082057], [0.0, 2.9, 6.082057]]}, "structure_after_relaxing_A": {"symbols": ["O", "O", "O", "O", "O", "O", "O", "O", "O", "O", "O", "O", "Sn", "Sn", "Sn", "Sn", "Pb", "Pb", "Pb", "Pb"], "cell": [[5.8, 0.0, 0.0], [0.0, 5.8, 0.0], [0.0, 0.0, 8.058451]], "positions": [[1.447209, 1.452828, 7.724659], [4.347209, 1.447172, 0.333792], [1.452791, 4.352828, 7.724659], [4.352791, 4.347172, 0.333792], [0.389948, -0.001395, 2.014613], [2.510052, 2.898605, 2.014613], [1.447209, 1.452828, 4.363017], [4.347209, 1.447172, 3.695433], [1.452791, 4.352828, 4.363017], [4.352791, 4.347172, 3.695433], [5.410052, 0.001395, 6.043838], [3.289948, 2.901395, 6.043838], [0.0, 0.0, 0.0], [2.9, 2.9, 0.0], [0.0, 0.0, 4.029225], [2.9, 2.9, 4.029225], [2.990048, -5.2e-05, 2.014613], [-0.090048, 2.899948, 2.014613], [2.809952, 5.2e-05, 6.043838], [0.090048, 2.900052, 6.043838]]}}], "superlattice": {"thicknesses_A": {"Ba₀.₅Sr₀.₅HfO₃": 22.9, "PbSnO₃": 26.2}, "atoms_held": [1, 3, 6, 8, 11, 14, 17, 20, 23, 26, 29, 31, 34, 36, 39, 42, 45, 48, 51, 53, 56, 59, 63, 66, 70, 73, 76, 79, 82, 85, 89, 92, 95, 98, 102, 105, 108, 111, 115, 118], "structure_before_relaxing_A": {"symbols": ["O", "O", "O", "O", "O", "O", "O", "O", "O", "O", "O", "O", "O", "O", "O", "O", "O", "O", "O", "O", "O", "O", "O", "O", "O", "O", "O", "O", "O", "O", "O", "O", "O", "Hf", "Hf", "Hf", "Hf", "Hf", "Hf", "Hf", "Hf", "Hf", "Hf", "Hf", "Ba", "Ba", "Ba", "Sr", "Sr", "Sr", "Ba", "Ba", "Sr", "Sr", "Sr", "O", "O", "O", "O", "O", "O", "O", "O", "O", "O", "O", "O", "O", "O", "O", "O", "O", "O", "O", "O", "O", "O", "O", "O", "O", "O", "O", "O", "O", "O", "O", "O", "O", "O", "O", "O", "O", "O", "O", "Sn", "Sn", "Sn", "Sn", "Sn", "Sn", "Sn", "Sn", "Sn", "Sn", "Sn", "Sn", "Sn", "Pb", "Pb", "Pb", "Pb", "Pb", "Pb", "Pb", "Pb", "Pb", "Pb", "Pb", "Pb", "Pb"], "cell": [[5.8, 0.0, 0.0], [0.0, 5.8, 0.0], [0.0, 0.0, 49.048576]], "positions": [[1.295316, 1.604701, 48.78225], [1.295316, 1.604701, 8.045896], [1.295316, 1.604701, 16.358118], [4.227652, 1.327649, 8.314026], [4.227652, 1.327649, 16.626248], [1.572348, 4.472351, 49.046773], [1.572348, 4.472351, 8.310419], [1.572348, 4.472351, 16.622641], [4.504684, 4.195299, 8.578548], [4.504684, 4.195299, 16.89077], [0.149779, 0.224202, 2.078056], [0.149779, 0.224202, 10.390278], [0.149779, 0.224202, 18.7025], [2.6736, 2.752537, 2.078056], [2.6736, 2.752537, 10.390278], [2.6736, 2.752537, 18.7025], [1.295316, 1.604701, 4.422437], [1.295316, 1.604701, 12.734659], [1.295316, 1.604701, 21.046881], [4.227652, 1.327649, 4.154308], [4.227652, 1.327649, 12.46653], [4.227652, 1.327649, 20.778752], [1.572348, 4.472351, 4.157915], [1.572348, 4.472351, 12.470137], [1.572348, 4.472351, 20.782359], [4.504684, 4.195299, 3.889785], [4.504684, 4.195299, 12.202007], [4.504684, 4.195299, 20.514229], [5.650221, 5.575798, 6.234167], [5.650221, 5.575798, 14.546389], [3.1264, 3.047463, 6.234167], [3.1264, 3.047463, 14.546389], [3.1264, 3.047463, 22.858611], [-0.0, -0.0, -0.0], [-0.0, -0.0, 8.312222], [-0.0, -0.0, 16.624444], [2.9, 2.9, 8.312222], [2.9, 2.9, 16.624444], [-0.0, -0.0, 4.156111], [-0.0, -0.0, 12.468333], [-0.0, -0.0, 20.780555], [2.9, 2.9, 4.156111], [2.9, 2.9, 12.468333], [2.9, 2.9, 20.780555], [2.935101, 5.764355, 2.078056], [2.935101, 5.764355, 10.390278], [2.935101, 5.764355, 18.7025], [0.042138, 2.856809, 2.078056], [0.042138, 2.856809, 10.390278], [0.042138, 2.856809, 18.7025], [2.864899, 0.035645, 6.234167], [2.864899, 0.035645, 14.546389], [5.757862, 2.943191, 6.234167], [5.757862, 2.943191, 14.546389], [5.757862, 2.943191, 22.858611], [1.447209, 1.452828, 24.539431], [1.447209, 1.452828, 32.597882], [1.447209, 1.452828, 40.656333], [4.347209, 1.447172, 25.207015], [4.347209, 1.447172, 33.265466], [4.347209, 1.447172, 41.323917], [4.347209, 1.447172, 0.333792], [1.452791, 4.352828, 24.539431], [1.452791, 4.352828, 32.597882], [1.452791, 4.352828, 40.656333], [4.352791, 4.347172, 25.207015], [4.352791, 4.347172, 33.265466], [4.352791, 4.347172, 41.323917], [4.352791, 4.347172, 0.333792], [0.389948, 5.798605, 26.887836], [0.389948, 5.798605, 34.946287], [0.389948, 5.798605, 43.004738], [2.510052, 2.898605, 26.887836], [2.510052, 2.898605, 34.946287], [2.510052, 2.898605, 43.004738], [1.447209, 1.452828, 29.23624], [1.447209, 1.452828, 37.294691], [1.447209, 1.452828, 45.353142], [4.347209, 1.447172, 28.568656], [4.347209, 1.447172, 36.627107], [4.347209, 1.447172, 44.685558], [1.452791, 4.352828, 29.23624], [1.452791, 4.352828, 37.294691], [1.452791, 4.352828, 45.353142], [4.352791, 4.347172, 28.568656], [4.352791, 4.347172, 36.627107], [4.352791, 4.347172, 44.685558], [5.410052, 0.001395, 22.85861], [5.410052, 0.001395, 30.917061], [5.410052, 0.001395, 38.975512], [5.410052, 0.001395, 47.033963], [3.289948, 2.901395, 30.917061], [3.289948, 2.901395, 38.975512], [3.289948, 2.901395, 47.033963], [-0.0, -0.0, 24.873223], [-0.0, -0.0, 32.931674], [-0.0, -0.0, 40.990125], [2.9, 2.9, 24.873223], [2.9, 2.9, 32.931674], [2.9, 2.9, 40.990125], [2.9, 2.9, 0.0], [-0.0, -0.0, 28.902448], [-0.0, -0.0, 36.960899], [-0.0, -0.0, 45.01935], [2.9, 2.9, 28.902448], [2.9, 2.9, 36.960899], [2.9, 2.9, 45.01935], [2.990048, 5.799948, 26.887836], [2.990048, 5.799948, 34.946287], [2.990048, 5.799948, 43.004738], [5.709952, 2.899948, 26.887836], [5.709952, 2.899948, 34.946287], [5.709952, 2.899948, 43.004738], [2.809952, 5.2e-05, 22.85861], [2.809952, 5.2e-05, 30.917061], [2.809952, 5.2e-05, 38.975512], [2.809952, 5.2e-05, 47.033963], [0.090048, 2.900052, 30.917061], [0.090048, 2.900052, 38.975512], [0.090048, 2.900052, 47.033963]]}, "structure_after_relaxing_A": {"symbols": ["O", "O", "O", "O", "O", "O", "O", "O", "O", "O", "O", "O", "O", "O", "O", "O", "O", "O", "O", "O", "O", "O", "O", "O", "O", "O", "O", "O", "O", "O", "O", "O", "O", "Hf", "Hf", "Hf", "Hf", "Hf", "Hf", "Hf", "Hf", "Hf", "Hf", "Hf", "Ba", "Ba", "Ba", "Sr", "Sr", "Sr", "Ba", "Ba", "Sr", "Sr", "Sr", "O", "O", "O", "O", "O", "O", "O", "O", "O", "O", "O", "O", "O", "O", "O", "O", "O", "O", "O", "O", "O", "O", "O", "O", "O", "O", "O", "O", "O", "O", "O", "O", "O", "O", "O", "O", "O", "O", "O", "Sn", "Sn", "Sn", "Sn", "Sn", "Sn", "Sn", "Sn", "Sn", "Sn", "Sn", "Sn", "Sn", "Pb", "Pb", "Pb", "Pb", "Pb", "Pb", "Pb", "Pb", "Pb", "Pb", "Pb", "Pb", "Pb"], "cell": [[5.8, 0.0, 0.0], [0.0, 5.8, 0.0], [0.0, 0.0, 49.048576]], "positions": [[1.554459, 1.357306, 48.827779], [1.295316, 1.604701, 8.045896], [1.293578, 1.598667, 16.367387], [4.227652, 1.327649, 8.314026], [4.233308, 1.335728, 16.6873], [1.417633, 4.263967, 48.933042], [1.572348, 4.472351, 8.310419], [1.569824, 4.471353, 16.569198], [4.504684, 4.195299, 8.578548], [4.495212, 4.195592, 16.884021], [0.211039, 0.096409, 2.088751], [0.149779, 0.224202, 10.390278], [0.208657, 0.147268, 18.7072], [2.604016, 2.819285, 2.082944], [2.6736, 2.752537, 10.390278], [2.611236, 2.840831, 18.712792], [1.283571, 1.604377, 4.409892], [1.295316, 1.604701, 12.734659], [1.298132, 1.625193, 21.012204], [4.224981, 1.324644, 4.088437], [4.227652, 1.327649, 12.46653], [4.255076, 1.357677, 20.614985], [1.576562, 4.476087, 4.234574], [1.572348, 4.472351, 12.470137], [1.605154, 4.509581, 20.975453], [4.501679, 4.184975, 3.913953], [4.504684, 4.195299, 12.202007], [4.535, 4.189541, 20.494469], [5.631866, 5.592168, 6.238912], [5.650221, 5.575798, 14.546389], [3.136596, 3.017543, 6.231682], [3.1264, 3.047463, 14.546389], [3.261618, 2.989293, 22.843434], [-0.014361, -0.035058, 0.024565], [0.0, 0.0, 8.312222], [0.000513, -0.013571, 16.627436], [2.9, 2.9, 8.312222], [2.887056, 2.903612, 16.628445], [-0.003137, -0.012413, 4.161686], [0.0, 0.0, 12.468333], [-0.006286, 0.018217, 20.785341], [2.888225, 2.9027, 4.156461], [2.9, 2.9, 12.468333], [2.921807, 2.893896, 20.786586], [2.909825, 5.776879, 2.076938], [2.935101, 5.764355, 10.390278], [2.926335, 5.752085, 18.712511], [0.004104, 2.8548, 2.097966], [0.042138, 2.856809, 10.390278], [0.006006, 2.82002, 18.688228], [2.867733, 0.0391, 6.235196], [2.864899, 0.035645, 14.546389], [5.761828, 2.947144, 6.233527], [5.757862, 2.943191, 14.546389], [5.814529, 2.998483, 22.799548], [1.317696, 1.576414, 24.507994], [1.447209, 1.452828, 32.597882], [1.475182, 1.432552, 40.65886], [4.235222, 1.330649, 25.120349], [4.347209, 1.447172, 33.265466], [4.389137, 1.494196, 41.321191], [4.453506, 1.524397, 0.261466], [1.565983, 4.460806, 24.533682], [1.452791, 4.352828, 32.597882], [1.42628, 4.333049, 40.661585], [4.482974, 4.215338, 25.15286], [4.352791, 4.347172, 33.265466], [4.312566, 4.394483, 41.322872], [4.351465, 4.336478, 0.294996], [0.388475, 5.778199, 26.873935], [0.389948, 5.798605, 34.946287], [0.389985, 5.841118, 43.001629], [2.518809, 2.925298, 26.870836], [2.510052, 2.898605, 34.946287], [2.515197, 2.879388, 43.005608], [1.405699, 1.483155, 29.221664], [1.447209, 1.452828, 37.294691], [1.552649, 1.354457, 45.340317], [4.287865, 1.378791, 28.562217], [4.347209, 1.447172, 36.627107], [4.444154, 1.539658, 44.714191], [1.495861, 4.384688, 29.215593], [1.452791, 4.352828, 37.294691], [1.378184, 4.269607, 45.349177], [4.405381, 4.285147, 28.562274], [4.352791, 4.347172, 36.627107], [4.26896, 4.432662, 44.708833], [5.470741, -0.108557, 22.842386], [5.414084, -0.013165, 30.91233], [5.410052, 0.001395, 38.975512], [5.48761, 0.063535, 47.019522], [3.286445, 2.899671, 30.912016], [3.289948, 2.901395, 38.975512], [3.293037, 2.816319, 47.033363], [0.010445, 0.007634, 24.855089], [0.0, 0.0, 32.931674], [-0.001656, 0.001929, 40.987623], [2.88649, 2.884496, 24.849756], [2.9, 2.9, 32.931674], [2.902184, 2.909891, 40.990224], [2.930325, 2.87969, 0.032993], [-0.003581, -0.005282, 28.893823], [0.0, 0.0, 36.960899], [0.008048, -0.019564, 45.011079], [2.903022, 2.883258, 28.893191], [2.9, 2.9, 36.960899], [2.89581, 2.91352, 45.022334], [2.978293, 5.735098, 26.868837], [2.990048, 5.799948, 34.946287], [2.982633, 5.833615, 43.007174], [5.721784, 2.896062, 26.86436], [5.709952, 2.899948, 34.946287], [5.717327, 2.876383, 43.006086], [2.833507, -0.032834, 22.848121], [2.810376, -0.001529, 30.909238], [2.809952, 5.2e-05, 38.975512], [2.811573, 0.057373, 47.02225], [0.091362, 2.910636, 30.911599], [0.090048, 2.900052, 38.975512], [0.022338, 2.78563, 47.079197]]}}, "run_times": ["r²SCAN relaxation of a strained layer in the DFT code, 4 runs (20 atoms): 74 to 126 s each on 16 vCPUs (Intel Xeon).", "r²SCAN bands and permittivity of a strained layer in the DFT code, 2 runs (20 atoms): 151 to 221 s each on 16 vCPUs (Intel Xeon).", "r²SCAN, HSE06, dielectric-dependent hybrid and spin–orbit levels of a strained layer in the DFT code, 2 runs (20 atoms): 177 to 402 s each on 16 vCPUs (Intel Xeon).", "r²SCAN relaxation of the superlattice (120 atoms): 408 s on 16 vCPUs (Intel Xeon)."]}